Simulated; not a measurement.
{"formula": "Gd2V2O7", "space_group": "Fd-3m", "property": "band gap", "method": {"name": "HSE06, without phonons or spin–orbit coupling", "program": "dft", "known_error": "In our tests on 44 magnetic insulators of 3d metals, HSE06 missed the measured gap, mostly an edge of absorption, by 0.7 eV on average, and was usually too wide."}, "notes": ["The least direct gap is taken within one spin.", "HSE06's band edges were sought on its k-mesh, at points where the ground state's bands lie at or near their edges, and where its own levels pointed to a narrower gap. So a place that symmetry doesn't fix is usually taken from those bands, and is only rough.", "HSE06 can hold up moments and open a false gap in a compound that is really a metal, as many with one d electron or a mixed valence are.", "HSE06 with spin–orbit coupling isn't set up here for magnets.", "Coordinates of k are in the reciprocal axes of the conventional cell.", "The remaining notes are on the crystal's structure and ground state.", "r²SCAN+U can choose the wrong magnetic order, or give one to a crystal that really has none."], "caution": "The crystal's structure or ground state is in some doubt; see the notes after the results.", "structure": {"origin_choice": 2, "cell": {"a": 10.087}, "sites": [["Gd", "16c", 0, 0, 0], ["V", "16d", 0.5, 0.5, 0.5], ["O", "8a", 0.125, 0.125, 0.125], ["O", "48f", 0.4221, 0.125, 0.125]], "relaxed_in": "r²SCAN+U (U = 1 eV on V)", "starting_structure": "a calculated one from the Alexandria database"}, "values": {"band_gap_eV": 1.95, "gap_type": "indirect", "valence_top_at": "near k = (0.83, 0.5, 0)", "conduction_bottom_at": "Γ", "least_direct_gap_eV": 2.18, "least_direct_gap_at": "Γ", "band_gap_with_spin_orbit_eV": null, "sizes_of_the_largest_moments_within_atomic_spheres_μB": {"Gd": 6.83, "V": 0.84}}, "ground_state": {"method": "r²SCAN+U", "program": "dft", "energy_above_hull_meV_per_atom": 61, "band_gap_eV": 0.4, "magnetic_order": "ferrimagnetic", "kind_of_order_is_decided_in_this_method": false}, "notes_on_the_results": {"notes": ["Both edges belong to the majority spin.", "The remaining notes are on the crystal's structure and ground state.", "Learned potentials relaxed some other structures of this formula and put them higher, and DFT didn't calculate them, so one may still be lower.", "The magnetic order is undecided, since the lowest states are too close to rank with confidence."]}, "run_times": {"this_property": ["HSE06 single point with band energies (22 atoms, 3×3×3 k-mesh, bands at 7 k-points, spin-polarised): 74 s on 16 vCPUs (AMD EPYC)."]}}